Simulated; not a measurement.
{"title": "On CdF₂(111), one Cd atom takes 2 CH₃ in exchange for the surface's halide", "sort": "ligand exchange", "process": "A model of a step in thermal atomic layer etching. Materials and reagents are varied systematically, so this pair needn't be a known or workable etch.", "surface": "CdF₂(111). The reacting atom is one of the top Cd atoms, chosen for its low coordination. It starts with 7 F as neighbours, of which no F is terminal.", "notation": "Each energy is that of its equation's right side less the left, so it's negative where energy is released. What isn't in square brackets is a gas.", "series": [{"series": "On fluorides and fluorinated surfaces, a metal atom takes 2 CH₃ in exchange for the surface's halide", "what_changes": "the surface", "here": "CdF₂(111)"}, {"series": "On the (111) face of a fluorite difluoride, a metal atom takes 2 CH₃ in exchange for the surface's halide", "what_changes": "the compound", "here": "CdF₂"}, {"series": "On CdF₂(111), one Cd atom takes 2 of an anionic ligand in exchange for the surface's halide", "what_changes": "the ligand", "here": "CH₃"}, {"series": "On CdF₂(111), one Cd atom takes one CH₃ after another", "what_changes": "their number", "here": 2}, {"series": "On fluorides and fluorinated surfaces, a metal atom takes as many CH₃ as its valence", "what_changes": "the surface", "here": "CdF₂(111)"}], "method": {"slab": "The slab was cut from the crystal, at r²SCAN+rVV10's lattice, as a stoichiometric and nonpolar one whose ending the learned potential PET-MAD chose. Both its sides were relaxed in r²SCAN+rVV10 before its lowest atoms were held. For this record DFT relaxed all but the 24 held atoms of the slab's 108 (Cd₃₆F₇₂), in a periodic cell of 13.14 by 13.14 Å at 60° (1.50 nm²) that is 27.5 Å high.", "dft": "Plane-wave PAW DFT in our DFT code, with a cutoff of 570 eV (around which the plane waves fade out), the Γ point alone, Gaussian smearing of 0.02 eV and a dipole correction. Each gas is one molecule in a box, at the same cutoff. Structures were converged on r²SCAN+rVV10's own forces, to 0.03 eV/Å unless a doubt says otherwise, by our optimiser, in which a learned potential only chooses the next point. Each energy is then a single point with a search for lower electronic states, magnetic ones included. The values in HSE06-D3(BJ), rev-vdW-DF2, RPBE and ωB97M-V are such single points on r²SCAN+rVV10's structures, and not those methods' own minima or saddles. RPBE has no dispersion term, so can put a state that dispersion binds, as it does a large adsorbed molecule, far too high.", "search": "Each changed surface was searched with the potential PET-MAD-S 1.6, learned from r²SCAN without spin, with D3(BJ) added, in 144 to 480 relaxations from random starts, short hot dynamics, ligands placed anew and hops of anions. Only forms in which every ligand is whole and bonded to the reacting atom, and no other metal atom has moved by over 1.6 Å, were counted. Those counts include a deeper search, from new starts and with more moves of anions, for the surface with 2 CH₃ on its Cd atom and 2 F fewer and the surface without its Cd atom and 2 F. The vacancy was also searched without the limit on moves, which gained 0.1 eV at most. More starts were then made from these states' forms and their relatives' (with other ligands, or more or fewer, on this slab or a like one), and most were first relaxed and ranked with a second learned potential. Such a start led DFT to the given form of [the surface with 2 CH₃ on its Cd atom and 2 F fewer]. This record's counts and times leave out that ranking, and the starts that weren't kept. Molecules' shapes and spins were searched with the learned potential OrbMol-v2. DFT relaxed the lowest one or few of each, and its own lowest is given. A lower form may exist.", "crystal": "The bulk crystal is CdF₂ in the space group Fm-3m, relaxed in r²SCAN+rVV10, with a 7×7×7 mesh of k-points."}, "known_errors": ["This sort missed our check against the temperatures at which chlorosilanes and TiCl₄ begin to etch fluoride powders, which tests only an order. Over 17 cases, the energy of an atom's whole removal from one flat face in r²SCAN+rVV10 put 28 of 38 like pairs (74%) in the measured order, where the mark was 75% and chance gives 50%. Those cases rest on seven slabs, and no other ligand or sort of surface was tested.", "A search with twice the effort and another seed led DFT to a form of one of the changed surfaces over 0.1 eV lower in 11 of 46 repeated cases (by up to 1.33 eV). Those repeats were made without any deeper search. On halides, slabs with 1.5 to 2.1 times the atoms changed 12 cases' energies by 0.076 eV on average (2.1% of their mean size), and by at most 0.22. VASP, on the same structures and where it found the same total moments, changed 26 cases' energies by 0.035 eV on average (1.3% of their mean size), and by at most 0.18. A finer k-mesh changed 24 cases' energies by 0.007 eV on average (0.2% of their mean size), and by at most 0.08.", "With two or more ligands on the atom, one search alone can miss a far lower form. ", "Molecules and crystals passed our check of the changes between like cases, against measured or tabulated enthalpies, which include the vibrations that these energies lack. r²SCAN+rVV10's mean errors, with their shares of the enthalpies' mean size, were 0.17 eV (5%) for 19 sublimations of halides, 0.10 eV (9%) for 13 gaseous dimers and adducts, 0.31 eV (33%) for 9 gas reactions that each exchange two to four F for Cl (half of it from InF₃ alone) and 0.33 eV (35%) for 4 reactions that form gaseous acetylacetonates. In the first two groups its values mostly lie above the enthalpies. On r²SCAN+rVV10's structures the four shares were 4, 8, 50 and 52% in HSE06-D3(BJ); 11, 10, 39 and 46% in rev-vdW-DF2; 43, 42, 41 and 53% in RPBE; 4, 5, 35 and 24% in ωB97M-V.", "Energies are electronic ones, extrapolated to no smearing, with no zero-point, thermal or entropy terms and no spin–orbit coupling. They hold for this slab and coverage, and the slab's size wasn't varied for this case.", "These are differences between minima. No barrier was calculated, nor any decomposition of the ligands, and each gas is the one written molecule, though some would condense or form larger ones."], "values": [{"quantity": "energy to take up the last ligand from its acid", "definition": "[the surface with 1 CH₃ on its Cd atom and 1 F fewer] + CH₄ → [the surface with 2 CH₃ on its Cd atom and 2 F fewer] + HF", "eV": {"r²SCAN+rVV10": 2.53, "HSE06-D3(BJ)": 2.16, "rev-vdW-DF2": 2.02, "RPBE": 1.69, "ωB97M-V": 2.55}, "agreement": "The 4 methods with dispersion agree on the sign, and span 0.53 eV, or 21% of r²SCAN+rVV10's value. RPBE, without dispersion, has the same sign as r²SCAN+rVV10."}, {"quantity": "energy for the atom to leave with its ligands", "definition": "[the surface with 2 CH₃ on its Cd atom and 2 F fewer] → [the surface without its Cd atom and 2 F] + Cd(CH₃)₂", "eV": {"r²SCAN+rVV10": 1.61, "HSE06-D3(BJ)": 1.39, "rev-vdW-DF2": 1.23, "RPBE": 0.13, "ωB97M-V": 1.42}, "agreement": "The 4 methods with dispersion agree on the sign, and span 0.38 eV, or 24% of r²SCAN+rVV10's value. RPBE, without dispersion, has the same sign as r²SCAN+rVV10."}, {"quantity": "energy for the atom to leave as its plain halide", "definition": "[the starting surface] → [the surface without its Cd atom and 2 F] + CdF₂", "eV": {"r²SCAN+rVV10": 4.79, "HSE06-D3(BJ)": 4.23, "rev-vdW-DF2": 3.79, "RPBE": 2.42, "ωB97M-V": 4.73}, "agreement": "The 4 methods with dispersion agree on the sign, and span 1.00 eV, or 21% of r²SCAN+rVV10's value. RPBE, without dispersion, has the same sign as r²SCAN+rVV10."}, {"quantity": "energy of the whole removal from this site", "definition": "[the starting surface] + 2 CH₄ → [the surface without its Cd atom and 2 F] + Cd(CH₃)₂ + 2 HF", "eV": {"r²SCAN+rVV10": 6.28, "HSE06-D3(BJ)": 5.46, "rev-vdW-DF2": 5.14, "RPBE": 3.86, "ωB97M-V": 6.1}, "agreement": "The 4 methods with dispersion agree on the sign, and span 1.14 eV, or 18% of r²SCAN+rVV10's value. RPBE, without dispersion, has the same sign as r²SCAN+rVV10."}, {"quantity": "energy of the whole removal from the bulk crystal", "definition": "[one Cd atom's share of the bulk crystal] + 2 CH₄ → Cd(CH₃)₂ + 2 HF", "eV": {"r²SCAN+rVV10": 4.81, "HSE06-D3(BJ)": 4.19, "rev-vdW-DF2": 3.89, "RPBE": 2.95, "ωB97M-V": 4.58}, "agreement": "The 4 methods with dispersion agree on the sign, and span 0.92 eV, or 19% of r²SCAN+rVV10's value. RPBE, without dispersion, has the same sign as r²SCAN+rVV10."}, {"quantity": "energy to take up the last ligand from another reagent", "definition": "[the surface with 1 CH₃ on its Cd atom and 1 F fewer] + Al(CH₃)₃ → [the surface with 2 CH₃ on its Cd atom and 2 F fewer] + AlF(CH₃)₂", "eV": {"r²SCAN+rVV10": 0.36, "HSE06-D3(BJ)": 0.12, "rev-vdW-DF2": -0.09, "RPBE": -0.37, "ωB97M-V": 0.43}, "agreement": "The 4 methods with dispersion disagree on the sign, and span 0.52 eV, or 144% of r²SCAN+rVV10's value. RPBE, without dispersion, has the opposite sign to r²SCAN+rVV10."}, {"quantity": "energy of the whole removal from this site by that reagent", "definition": "[the starting surface] + 2 Al(CH₃)₃ → [the surface without its Cd atom and 2 F] + Cd(CH₃)₂ + 2 AlF(CH₃)₂", "eV": {"r²SCAN+rVV10": 1.94, "HSE06-D3(BJ)": 1.38, "rev-vdW-DF2": 0.94, "RPBE": -0.26, "ωB97M-V": 1.86}, "agreement": "The 4 methods with dispersion agree on the sign, and span 1.00 eV, or 52% of r²SCAN+rVV10's value. RPBE, without dispersion, has the opposite sign to r²SCAN+rVV10."}], "notes": ["In the search for the surface with 1 CH₃ on its Cd atom and 1 F fewer, the learned potential met a form 1.44 eV below its own lowest, in which a ligand broke up or bonded to another atom than a metal's, and which DFT didn't calculate. That form was passed over, so the state may be metastable.", "In the search for the surface with 2 CH₃ on its Cd atom and 2 F fewer, the learned potential met a form 3.80 eV below the given one, in which a ligand broke up or bonded to another atom than a metal's, and which DFT didn't calculate. That form was passed over, so the state may be metastable.", "With 2 CH₃, a ligand is mainly bonded to a neighbouring Cd atom."], "states": {"about": "All of these are r²SCAN+rVV10's, unless a key names another method. An atom's number is its place in the cell, and a bonded neighbour is any atom within about 1.3 times the sum of the covalent radii. A slab's gap and edges are those of the whole thin slab at its k-points, surface states and underside included, so they aren't the material's own. Where a molecule has no bound empty level, its LUMO is a state of its box. The dipole is the whole cell's, and is positive where its positive end is on top. Numbers differ from state to state. Positions are those of the reacting atom, its ligands and their bonded neighbours, or of the atoms around a vacancy, with the vacuum along +z.", "each": [{"state": "the starting surface", "formula": "Cd₃₆F₇₂", "bonded_neighbours_Å": {"Cd30": "F82 2.32, F85 2.32, F83 2.33, F94 2.33, F49 2.33, F80 2.33, F92 2.33"}, "bonds_that_tie_it_to_the_surface_Å": {"Cd30": [2.32, 2.32, 2.33, 2.33, 2.33, 2.33, 2.33]}, "bader_charges_e": {"Cd30": 1.53}, "gap_eV": {"r²SCAN+rVV10": 3.99, "HSE06-D3(BJ)": 5.39}, "band_edges_from_the_vacuum_eV": {"r²SCAN+rVV10": {"highest_filled": -8.62, "lowest_empty": -4.63}, "HSE06-D3(BJ)": {"highest_filled": -9.58, "lowest_empty": -4.19}}, "dipole_e_Å": 0.01, "positions_Å": "Cd30 3.29 5.69 13.00; F49 1.09 5.69 12.21; F80 3.29 5.69 10.67; F82 4.38 3.79 12.22; F83 4.38 7.59 12.22; F85 2.19 7.59 13.78; F92 2.18 3.79 13.78; F94 5.47 5.69 13.78"}, {"state": "the surface with 1 CH₃ on its Cd atom and 1 F fewer", "formula": "Cd₃₆CH₃F₇₁", "other_starts_relaxed_by_dft_lie_higher_by_eV": [0.61, 0.76, 0.76], "bonded_neighbours_Å": {"Cd30": "C108 2.19, F81 2.28, F79 2.44, F93 2.46, F91 2.49, F82 2.51"}, "bonds_that_tie_it_to_the_surface_Å": {"Cd30": [2.28, 2.44, 2.46, 2.49, 2.51]}, "ligands'_bonds_to_metal_atoms_Å": ["CH₃: C108–Cd30 2.19"], "rise_from_its_starting_place_Å": 0.2, "bader_charges_e": {"Cd30": 1.24, "C108": -0.32, "sum over the ligands": -0.4}, "gap_eV": {"r²SCAN+rVV10": 1.81, "HSE06-D3(BJ)": 2.74}, "dipole_e_Å": 0.01}, {"state": "the surface with 2 CH₃ on its Cd atom and 2 F fewer", "formula": "Cd₃₆C₂H₆F₇₀", "other_starts_relaxed_by_dft_lie_higher_by_eV": [0.45, 0.45, 0.47, 0.47], "bonded_neighbours_Å": {"Cd30": "C111 2.16, C107 2.66, F81 2.32, F92 2.35, F90 2.38"}, "bonds_that_tie_it_to_the_surface_Å": {"Cd30": [2.32, 2.35, 2.38]}, "ligands'_bonds_to_metal_atoms_Å": ["CH₃: C107–Cd24 2.19, C107–Cd30 2.66", "CH₃: C111–Cd30 2.16"], "rise_from_its_starting_place_Å": 1.41, "bader_charges_e": {"Cd30": 1.07, "C107": -0.36, "C111": -0.29, "sum over the ligands": -0.64}, "gap_eV": {"r²SCAN+rVV10": 1.45, "HSE06-D3(BJ)": 2.23}, "band_edges_from_the_vacuum_eV": {"r²SCAN+rVV10": {"highest_filled": -6.13, "lowest_empty": -4.68}, "HSE06-D3(BJ)": {"highest_filled": -6.56, "lowest_empty": -4.33}}, "dipole_e_Å": -0.08, "positions_Å": "Cd24 -0.08 7.64 13.11; Cd30 3.70 4.98 14.41; F81 4.33 3.86 12.48; F90 1.94 3.47 13.89; F92 5.89 5.70 13.92; C107 1.77 6.71 13.84; H108 2.40 7.42 14.36; H109 2.26 6.31 12.94; H110 1.41 5.95 14.54; C111 4.01 4.74 16.53; H112 4.41 5.67 16.92; H113 3.06 4.50 17.01; H114 4.72 3.93 16.69"}, {"state": "CH₄", "formula": "CH₄", "bonded_neighbours_Å": {"H1": "C2 1.09"}, "bader_charges_e": {"H1": -0.01, "C2": 0.02}}, {"state": "HF", "formula": "HF", "bonded_neighbours_Å": {"H1": "F2 0.92"}, "bader_charges_e": {"H1": 0.72, "F2": -0.72}}, {"state": "the surface without its Cd atom and 2 F", "formula": "Cd₃₅F₇₀", "other_starts_relaxed_by_dft_lie_higher_by_eV": [0.18, 0.27], "bonded_neighbours_Å": {"F79": "Cd29 2.22, Cd6 2.25, Cd28 2.25", "F82": "Cd30 2.22, Cd7 2.22, Cd29 2.38", "F48": "Cd24 2.19, Cd23 2.25, Cd6 2.33", "F81": "Cd34 2.19, Cd32 2.25, Cd28 2.33", "F90": "Cd32 2.18, Cd23 2.18", "Cd23": "F90 2.18, F48 2.25, F88 2.33, F73 2.34, F49 2.37, F78 2.39", "Cd32": "F90 2.18, F81 2.25, F93 2.33, F83 2.34, F80 2.37, F78 2.39", "Cd7": "F82 2.22, F44 2.24, F71 2.24, F86 2.27, F45 2.28, F91 2.31"}, "gap_eV": {"r²SCAN+rVV10": 3.49, "HSE06-D3(BJ)": 4.94}, "dipole_e_Å": 0.08, "positions_Å": "Cd7 3.45 9.62 12.95; Cd23 0.04 3.79 13.03; Cd32 3.27 1.93 13.03; F48 0.89 5.75 12.31; F79 3.29 5.69 10.60; F81 4.53 3.65 12.31; F82 4.47 7.74 12.34; F90 1.91 3.31 14.03"}, {"state": "Cd(CH₃)₂", "formula": "CdC₂H₆", "bonded_neighbours_Å": {"Cd1": "C6 2.11, C2 2.11"}, "bader_charges_e": {"Cd1": 0.72, "C2": -0.32, "C6": -0.32}, "homo_lumo_gap_eV": {"r²SCAN+rVV10": 5.49, "HSE06-D3(BJ)": 5.81}, "positions_Å": "Cd1 9.04 7.87 7.91; C2 7.16 8.44 7.15; H3 6.86 7.80 6.32; H4 6.39 8.37 7.92; H5 7.18 9.47 6.78; C6 10.92 7.30 8.67; H7 10.83 6.90 9.68; H8 11.37 6.52 8.04; H9 11.60 8.15 8.70"}, {"state": "CdF₂", "formula": "CdF₂", "bonded_neighbours_Å": {"Cd1": "F3 1.92, F2 1.92"}, "bader_charges_e": {"Cd1": 1.34, "F3": -0.67}}, {"state": "Al(CH₃)₃", "formula": "AlC₃H₉", "bonded_neighbours_Å": {"Al1": "C2 1.95, C10 1.95, C6 1.95"}, "bader_charges_e": {"Al1": 2.35, "C10": -0.75}}, {"state": "AlF(CH₃)₂", "formula": "AlC₂H₆F", "bonded_neighbours_Å": {"Al1": "F2 1.66, C3 1.94, C7 1.94"}, "bader_charges_e": {"Al1": 2.41, "F2": -0.89, "C7": -0.77}}]}, "run_times": ["r²SCAN+rVV10 relaxation in our DFT code, with the learned potential PET-MAD choosing the steps, 16 runs (105 to 114 atoms): 30 to 317 s each on 16 vCPUs (AMD EPYC, AMD EPYC 9755).", "r²SCAN+rVV10 single point in our DFT code, with a search for lower electronic states, 16 runs (105 to 114 atoms): 50 to 288 s each on 16 vCPUs (AMD EPYC, AMD EPYC 9755, Intel Xeon).", "search for low forms with the learned potential PET-MAD and D3(BJ), 7 runs (105 to 114 atoms): 1,264 to 3,679 s each on 16 vCPUs (AMD EPYC, Intel Xeon).", "search for low forms with the learned potential PET-MAD and D3(BJ) (108 atoms): 2,340 s on 32 vCPUs (AMD EPYC).", "rev-vdW-DF2 single point in our DFT code, with a search for lower electronic states, 5 runs (105 to 114 atoms): 38 to 156 s each on 16 vCPUs (AMD EPYC, AMD EPYC 9755).", "RPBE single point in our DFT code, with a search for lower electronic states, 5 runs (105 to 114 atoms): 29 to 219 s each on 16 vCPUs (AMD EPYC, AMD EPYC 9755).", "HSE06-D3(BJ) single point in our DFT code, with a search for lower electronic states, 3 runs (105 to 108 atoms): 15 to 16 s each on one H200.", "ωB97M-V single point in our DFT code, with a search for lower electronic states, 3 runs (105 to 108 atoms): 32 to 40 s each on one H200.", "HSE06-D3(BJ) single point in our DFT code, with a search for lower electronic states (111 atoms): 349 s on 16 vCPUs (AMD EPYC).", "ωB97M-V single point in our DFT code, with a search for lower electronic states (111 atoms): 1,020 s on 16 vCPUs (AMD EPYC).", "HSE06-D3(BJ) single point in our DFT code, with a search for lower electronic states (114 atoms): 22 s on one H100.", "ωB97M-V single point in our DFT code, with a search for lower electronic states (114 atoms): 45 s on one H100.", "search for a molecule's low forms with the learned potential OrbMol-v2, 6 runs (2 to 13 atoms): 12 to 22 s each on 8 vCPUs (AMD EPYC, Intel Xeon).", "r²SCAN+rVV10 relaxation of a molecule in our DFT code, with the learned potential OrbMol-v2 choosing the steps, 6 runs (2 to 13 atoms): 12 to 28 s each on 16 vCPUs (AMD EPYC).", "r²SCAN+rVV10 single point of a molecule in our DFT code, with a search for lower electronic states, 6 runs (2 to 13 atoms): 32 to 173 s each on 8 vCPUs (AMD EPYC, Intel Xeon).", "rev-vdW-DF2 single point of a molecule in our DFT code, with a search for lower electronic states, 6 runs (2 to 13 atoms): 18 to 58 s each on 8 vCPUs (AMD EPYC, AMD EPYC 9755).", "RPBE single point of a molecule in our DFT code, with a search for lower electronic states, 6 runs (2 to 13 atoms): 9 to 19 s each on 8 vCPUs (AMD EPYC, AMD EPYC 9755).", "HSE06-D3(BJ) single point of a molecule in our DFT code, with a search for lower electronic states, 6 runs (2 to 13 atoms): 19 to 198 s each on 8 vCPUs (AMD EPYC, Intel Xeon).", "ωB97M-V single point of a molecule in our DFT code, with a search for lower electronic states, 3 runs (2 to 5 atoms): 61 to 72 s each on 8 vCPUs (AMD EPYC).", "a run of our DFT code that needed more memory, 3 runs (9 to 13 atoms): 31 to 217 s each on 8 vCPUs (AMD EPYC, Intel Xeon).", "ωB97M-V single point of a molecule in our DFT code, with a search for lower electronic states (9 atoms): 77 s on 16 vCPUs (AMD EPYC).", "ωB97M-V single point of a molecule in our DFT code, with a search for lower electronic states, 2 runs (10 to 13 atoms): 19 s each on one H200.", "r²SCAN+rVV10 single point of the bulk crystal in our DFT code, with a search for lower electronic states (3 atoms): 3 s on 16 vCPUs (AMD EPYC).", "rev-vdW-DF2 single point of the bulk crystal in our DFT code, with a search for lower electronic states (3 atoms): 5 s on 16 vCPUs (AMD EPYC).", "RPBE single point of the bulk crystal in our DFT code, with a search for lower electronic states (3 atoms): 4 s on 16 vCPUs (AMD EPYC).", "HSE06-D3(BJ) single point of the bulk crystal in our DFT code, with a search for lower electronic states (3 atoms): 40 s on 16 vCPUs (AMD EPYC).", "ωB97M-V single point of the bulk crystal in our DFT code, with a search for lower electronic states (3 atoms): 17 s on one H200."]}